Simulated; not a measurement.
{"formula": "Mg3Sb", "space_group": "Pm-3m", "property": "orbital make-up of the electronic states", "method": {"name": "r²SCAN, with Löwdin's projections of the states", "program": "our DFT code", "known_error": "In our tests on 61 crystals, our DFT code and VASP agreed within 0.05 eV on a centre and 1 point on a share nine times in ten, but another choice of orbitals often changes a share by 10 to 60% of itself, and typically moves a centre by 0.1 eV, or by 0.3 for an early metal's d and 0.7 for a metal's p."}, "notes": ["Our DFT code projects the states on free atoms' orbitals, made orthogonal by Löwdin's method, and our own script averages over energy, so counts and shares are approximate.", "A shell's centre is the mean energy of the middle 80% of its filled states, over all its element's atoms, and its marks are the means around their 10% and 90% points. Its count includes its share of the bonds, so a formally empty shell has one too.", "Energies are from the Fermi level, and states are counted down to −17 eV. A shell may have gaps between its marks, so its centre is a mean and needn't be a level. Weight in a distant band can pull a mark far out, and the centre too.", "Densities of states are of both spins, and are converged to about 5%, except beside narrow peaks and in dips. Those at the Fermi level are averaged over about 0.1 eV, so beside a steep edge they take in its tail.", "These states are calculated without spin–orbit coupling, which would split Sb 5p."], "caution": "Some of these results are doubtful; see the notes after them.", "structure": {"cell": {"a": 4.472}, "sites": [["Mg", "3c", 0, 0.5, 0.5], ["Sb", "1a", 0, 0, 0]], "relaxed_in": "r²SCAN", "starting_structure": "a calculated one from the Alexandria database"}, "values": {"filled_shells": {"Sb 5s": {"electrons_per_atom": 1.9, "centre_eV": -10.24, "lower_mark_eV": -11.1, "upper_mark_eV": -5.5}, "Sb 5p": {"electrons_per_atom": 4.7, "centre_eV": -3.82, "lower_mark_eV": -5.9, "upper_mark_eV": -1.7}}, "states_at_the_fermi_level_per_eV_per_atom": 0.37, "mean_states_per_eV_per_atom_in_ranges_from_the_fermi_level": {"−1.5 to 0 eV": 0.26, "−0.3 to 0 eV": 0.27, "0 to 0.3 eV": 0.47, "0 to 1.5 eV": 0.52}, "shares_at_the_fermi_level_percent": {"Sb 5p": 11, "Sb 5s": 4, "the rest": 85}, "states_at_the_fermi_level_per_eV_per_atom_of_its_element": {"Sb 5s": 0.067, "Sb 5p": 0.16}}, "ground_state": {"method": "r²SCAN", "program": "our DFT code", "energy_above_hull_meV_per_atom": 135, "magnetic_order": "none"}, "notes_on_the_results": {"notes": ["Within 1.5 eV of the Fermi level the density of states, per eV and atom and averaged over about 0.1 eV, is highest (0.66) at +1.30 eV. Within 1.5 eV of the Fermi level it is lowest (0.16) at −0.50 eV.", "The rest of the states lies in shells that aren't named, such as most elements' outer s, or in no orbital, as between the atoms. At the Fermi level it is so large that the named shells are a poor description. Most metals' empty p shells aren't projected on, so their neighbours' counts and shares take in part of that weight.", "The remaining notes are on the crystal's structure and ground state.", "Learned potentials relaxed some other structures of this formula and put them higher, and DFT didn't calculate them, so one may still be lower."]}, "run_times": {"this_property": ["Our DFT code, r²SCAN single point with density of states (4 atoms, 8×8×8 k-mesh, 15×15×15 k-mesh for the density of states): 9 s on 4 vCPUs (Intel Xeon)."]}}